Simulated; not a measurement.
{"formula": "CoRuIr", "space_group": "Imm2", "property": "plasma frequency and Fermi velocity", "method": {"name": "r²SCAN", "program": "The DFT code and BoltzTraP2 26.3.1", "known_error": "In our tests on 28 metals, its plasma frequencies missed the measured ones by 13% in the median and were mostly too high, most of all in the magnets Fe and FeSn, at 1.7 and 2.6 times the measured."}, "notes": ["BoltzTraP2 interpolated the bands from 6084 irreducible k-points. The sums over the Fermi surface are at 300 K, without spin–orbit coupling. The plasma frequency is Drude's, unscreened. All electrons are taken to have one mean free path λ, which isn't calculated. Correlations that make electrons heavier are left out.", "These are the figures of the magnetic order that is given, and can change much with that order.", "The remaining notes are on the crystal's structure and ground state.", "r²SCAN puts the magnetic metals Cr, Fe and Co too low in energy beside many of their compounds, so one that has been made can seem unstable, most of all where that element is among its competing phases.", "r²SCAN can give a metal moments that are too large, or that the real one lacks, and can choose the wrong order."], "values": {"plasma_frequency_eV": 6.86, "rms_fermi_velocity_1e5_m_per_s": 4.77, "resistivity_times_mean_free_path_1e-16_ohm_m2": 5.35, "lowest_plasma_frequency_eV": 6.52, "highest_plasma_frequency_eV": 7.33, "resistivity_times_mean_free_path_along_best_axis_1e-16_ohm_m2": 4.63, "resistivity_times_mean_free_path_along_worst_axis_1e-16_ohm_m2": 5.84, "spin_polarisation_of_current_percent": -22}, "structure": {"cell": {"a": 2.668, "b": 3.68, "c": 7.862}, "sites": [["Co", "2a", 0, 0, 0], ["Ru", "2a", 0, 0, 0.3361], ["Ir", "2a", 0, 0, 0.6659]], "relaxed_in": "r²SCAN", "starting_structure": "a calculated one from the Alexandria database"}, "ground_state": {"method": "r²SCAN", "program": "dft", "energy_above_hull_meV_per_atom": 114, "magnetic_order": "ferromagnetic"}, "notes_on_the_results": {"notes": ["The plasma frequency is 7.33 eV along a, 6.70 along b and 6.52 along c, with a root mean square of 6.86.", "The resistivity times λ is 4.63 × 10⁻¹⁶ Ω m² along a, 5.76 along b and 5.84 along c, with a harmonic mean of 5.35.", "The mean plasma frequency is 4.28 eV for the majority spin and 5.36 eV for the minority spin, which add in squares. In these sums the two spins have 0.40 and 0.62 states per eV and atom, with root-mean-square velocities of 4.77 and 4.78 × 10⁵ m/s. With one relaxation time, the current's spin polarisation is 22%, in favour of the minority spin."]}, "run_times": {"this_property": ["r²SCAN single point with band energies, 13 runs (3 atoms, 6,400 k-points, spin-polarised): from 17 s to 54 s (both of those: bands at 1,014 k-points) on 16 vCPUs, summing to 8.5 min.", "BoltzTraP2, band interpolation and Boltzmann transport, 3 runs (3 atoms): from 13 s (11 bands, 308 irreducible k-points) to 45 s (12 bands, 2,236 irreducible k-points) on 4 vCPUs (AMD EPYC), summing to 76 s.", "BoltzTraP2, band interpolation and Boltzmann transport (3 atoms, 12 bands, 6,084 irreducible k-points): 2.3 min on 32 vCPUs (AMD EPYC).", "Together these used 3.6 vCPU-hours."]}}